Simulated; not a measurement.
{"formula": "BaSrPdF6", "space_group": "Aea2", "property": "phonon spectrum", "method": {"name": "harmonic phonons by finite displacements in r²SCAN", "program": "The DFT code for the forces and phonopy 4.13 for the interpolation, with our own scripts for the force constants and sums", "known_error": "In our tests of r²SCAN on insulators without moments, the highest optical frequency at Γ, without any longitudinal shift, was typically 1.3% from the measured one (91 crystals) and the entropy at 298 K 1.2% (62), with nine in ten within about 6 and 4%, but one soft polar mode was 30% too low."}, "notes": ["The force constants are from frozen waves at 6 distinct wavevectors, on a superlattice that is at least 11 Å across.", "The LO–TO splitting is from Born charges and ε∞ found by perturbation theory with r²SCAN.", "The optical frequencies at Γ are without the shift of the longitudinal modes.", "The sums over the modes are given whether or not the crystal survives to each temperature, and leave out anharmonicity and thermal expansion.", "An instability between the calculated wavevectors could be missed, as could a weak one to a uniform strain.", "The Debye temperature is that of a Debye spectrum with the same mean frequency, and can lie far from the usual one, which rests on the sound waves.", "The dispersion's lines are in the reciprocal axes of the conventional cell, and run from Γ up to the wave that doubles the primitive cell. A point with * is interpolated, which is least sure for the lowest branches, and can make a real mode imaginary. At ζ = 0 the longitudinal modes have their shift for that direction.", "Wavevectors q are in the reciprocal axes of the conventional cell.", "The remaining notes are on the crystal's structure and ground state.", "In our tests on compounds of Rh, Ir, Pd, Pt or Au with oxygen or a halogen, the gap in r²SCAN was typically 30 to 50% narrower than HSE06's, which may itself be too wide."], "structure": {"cell": {"a": 5.979, "b": 5.985, "c": 16.951}, "sites": [["Ba", "4a", 0, 0, 0], ["Sr", "4a", 0, 0, 0.3238], ["Pd", "4a", 0, 0, 0.6678], ["F", "8b", 0.1621, 0.1617, 0.5837], ["F", "8b", 0.165, 0.1646, 0.751], ["F", "8b", 0.2479, 0.2572, 0.4066]], "relaxed_in": "r²SCAN", "starting_structure": "a calculated one from the Materials Project"}, "values": {"has_imaginary_modes": false, "highest_frequency_cm-1": 566, "optical_frequencies_at_gamma_cm-1": [61, 65, 71, 72, 81, 92, 94, 105, 109, 110, 111, 124, 129, 134, 148, 156, 163, 164, 175, 184, 189, 196, 204, 205, 205, 214, 214, 216, 217, 224, 227, 230, 235, 236, 243, 258, 266, 266, 270, 274, 285, 305, 323, 433, 434, 494, 496, 496, 506, 510, 528], "highest_longitudinal_frequency_at_gamma_cm-1": 566, "frequencies_at_zone_boundary_cm-1": {"q = (0, 0, 1)": [36, 36, 47, 48, 64, 68, 80, 84, 87, 90, 94, 98, 111, 122, 122, 124, 128, 148, 162, 164, 175, 183, 184, 194, 195, 204, 205, 205, 208, 212, 217, 221, 221, 226, 234, 235, 237, 239, 259, 267, 267, 269, 275, 304, 323, 358, 433, 434, 494, 496, 496, 506, 510, 566], "q = (1/2, 0, 0)": [47, 47, 60, 60, 74, 74, 85, 85, 93, 93, 109, 109, 114, 114, 131, 131, 136, 136, 140, 140, 181, 181, 199, 199, 199, 199, 201, 201, 210, 210, 219, 219, 233, 233, 238, 238, 250, 250, 259, 259, 269, 269, 289, 289, 318, 318, 439, 439, 500, 500, 504, 504, 517, 517], "q = (0, 1/2, 1/2)": [51, 51, 63, 63, 71, 71, 79, 79, 95, 95, 102, 102, 118, 118, 136, 136, 137, 137, 139, 139, 176, 176, 197, 197, 200, 200, 202, 202, 214, 214, 225, 225, 232, 232, 234, 234, 246, 246, 260, 260, 270, 270, 291, 291, 312, 312, 440, 440, 499, 499, 507, 507, 516, 516], "q = (1/2, 1/2, 1/2)": [53, 53, 59, 59, 66, 66, 78, 78, 85, 85, 93, 93, 106, 106, 121, 121, 156, 156, 166, 166, 197, 197, 201, 201, 204, 204, 213, 213, 217, 217, 226, 226, 229, 229, 242, 242, 248, 248, 250, 250, 264, 264, 279, 279, 300, 300, 446, 446, 497, 497, 506, 506, 509, 509], "q = (1/2, 0, 1)": [56, 56, 66, 66, 69, 69, 73, 73, 91, 91, 100, 100, 125, 125, 134, 134, 140, 140, 141, 141, 179, 179, 196, 196, 200, 200, 202, 202, 218, 218, 222, 222, 229, 229, 234, 234, 244, 244, 263, 263, 268, 268, 293, 293, 308, 308, 440, 440, 498, 498, 509, 509, 515, 515]}, "dispersion_cm-1": {"(ζ, 0, 0)": {"ζ = 0": [0, 0, 0, 61, 66, 71, 74, 81, 92, 94, 105, 110, 111, 112, 125, 129, 134, 148, 156, 163, 165, 175, 189, 196, 204, 204, 205, 207, 214, 216, 217, 223, 224, 227, 230, 235, 236, 246, 258, 266, 270, 274, 285, 305, 320, 323, 434, 434, 494, 496, 506, 510, 526, 528], "ζ = 1/4*": [27, 32, 54, 60, 71, 74, 75, 83, 89, 96, 103, 108, 109, 118, 122, 131, 136, 149, 152, 154, 163, 182, 192, 195, 202, 202, 203, 206, 210, 210, 216, 224, 227, 233, 235, 237, 240, 250, 258, 265, 269, 271, 283, 300, 319, 320, 436, 437, 495, 497, 506, 509, 519, 524], "ζ = 1/2": [47, 47, 60, 60, 74, 74, 85, 85, 93, 93, 109, 109, 114, 114, 131, 131, 136, 136, 140, 140, 181, 181, 199, 199, 199, 199, 201, 201, 210, 210, 219, 219, 233, 233, 238, 238, 250, 250, 259, 259, 269, 269, 289, 289, 318, 318, 439, 439, 500, 500, 504, 504, 517, 517]}, "(0, ζ, 0)": {"ζ = 0": [0, 0, 0, 62, 65, 72, 75, 81, 91, 94, 105, 109, 111, 112, 125, 129, 134, 148, 156, 164, 164, 175, 184, 189, 204, 204, 205, 214, 214, 216, 217, 224, 227, 227, 235, 235, 236, 243, 258, 266, 270, 274, 285, 305, 318, 323, 433, 434, 494, 496, 506, 510, 526, 528], "ζ = 1/2*": [48, 55, 61, 67, 67, 71, 75, 88, 92, 94, 96, 111, 111, 125, 129, 134, 136, 139, 141, 143, 176, 176, 197, 198, 199, 201, 202, 204, 211, 216, 224, 226, 231, 232, 234, 236, 242, 250, 257, 262, 267, 272, 291, 291, 308, 315, 440, 440, 498, 500, 504, 509, 515, 517], "ζ = 1": [36, 36, 47, 48, 64, 68, 80, 84, 87, 90, 94, 98, 111, 122, 122, 124, 128, 148, 162, 164, 175, 183, 184, 194, 195, 204, 205, 205, 208, 212, 217, 221, 221, 226, 234, 235, 237, 239, 259, 267, 267, 269, 275, 304, 323, 358, 433, 434, 494, 496, 496, 506, 510, 566]}, "(0, 0, ζ)": {"ζ = 0": [0, 0, 0, 61, 65, 71, 72, 81, 91, 94, 105, 109, 110, 111, 125, 129, 147, 154, 161, 163, 164, 175, 184, 191, 196, 204, 205, 205, 214, 214, 216, 217, 226, 227, 230, 235, 236, 243, 258, 266, 266, 270, 274, 305, 323, 357, 433, 434, 494, 496, 496, 506, 510, 566], "ζ = 1/2*": [20, 21, 47, 59, 60, 66, 67, 80, 88, 90, 102, 111, 116, 117, 126, 127, 127, 149, 163, 164, 175, 177, 183, 193, 195, 204, 205, 205, 211, 215, 215, 217, 223, 226, 232, 235, 238, 241, 259, 266, 267, 270, 274, 304, 323, 358, 434, 434, 494, 496, 496, 506, 510, 566], "ζ = 1": [36, 36, 47, 48, 64, 68, 80, 84, 87, 90, 94, 98, 111, 122, 122, 124, 128, 148, 162, 164, 175, 183, 184, 194, 195, 204, 205, 205, 208, 212, 217, 221, 221, 226, 234, 235, 237, 239, 259, 267, 267, 269, 275, 304, 323, 358, 433, 434, 494, 496, 496, 506, 510, 566]}}, "density_of_states": {"bin_width_cm-1": 40, "percent_of_modes": [1, 12, 13, 10, 9, 22, 12, 6, 1, 0, 2, 2, 10, 1, 0]}, "mean_frequency_cm-1": 222, "mean_frequency_by_element_cm-1": {"Ba": 111, "Sr": 134, "Pd": 187, "F": 262}, "debye_temperature_of_the_mean_frequency_K": 427, "widest_gap_cm-1": 75, "branch_groups": [{"branches": 46, "range_cm-1": [0, 358], "kinetic_energy_percent": {"F": 63, "Ba": 13, "Sr": 13, "Pd": 11}}, {"branches": 2, "range_cm-1": [433, 446], "kinetic_energy_percent": {"F": 99}}, {"branches": 6, "range_cm-1": [494, 566], "kinetic_energy_percent": {"F": 83, "Pd": 17}}], "zero_point_energy_meV_per_atom": 41.3, "vibrational_free_energy_meV_per_atom": {"50 K": 41, "100 K": 38, "200 K": 21, "298 K": -4, "600 K": -125, "1000 K": -343}, "vibrational_entropy_J_per_K_mol_atoms": {"50 K": 3.1, "100 K": 9.6, "200 K": 21.1, "298 K": 29.5, "600 K": 45.8, "1000 K": 58.3}, "isochoric_heat_capacity_J_per_K_mol_atoms": {"50 K": 5.9, "100 K": 13.0, "200 K": 19.7, "298 K": 22.2, "600 K": 24.2, "1000 K": 24.7}, "isochoric_specific_heat_at_298_K_J_per_g_K": 0.448, "mean_on_site_force_constant_N_per_m": {"Ba": 126, "Sr": 107, "Pd": 374, "F": 95}, "rms_displacement_along_one_axis_at_298_K_Å": {"Ba": 0.097, "Sr": 0.096, "Pd": 0.095, "F": 0.135}, "rms_displacement_along_one_axis_at_0_K_Å": {"Ba": 0.038, "Sr": 0.042, "Pd": 0.039, "F": 0.069}, "rms_displacement_by_axis_at_298_K_Å": {"Ba": {"a": 0.095, "b": 0.095, "c": 0.1}, "Sr": {"a": 0.094, "b": 0.094, "c": 0.099}, "Pd": {"a": 0.1, "b": 0.1, "c": 0.084}, "F": {"a": 0.135, "b": 0.134, "c": 0.135}}}, "ground_state": {"method": "r²SCAN", "program": "dft", "energy_above_hull_meV_per_atom": 14, "magnetic_order": "none"}, "notes_on_the_results": {"notes": ["The zone's boundary is listed only where a wave doubles the cell. The softest mode there has 51% of its kinetic energy on Ba, 24% on F and 24% on Sr, and moves the atoms mostly along b."]}, "run_times": {"this_property": ["r²SCAN single point (18 atoms, 96 k-points): 45 s on 4 vCPUs (AMD EPYC).", "r²SCAN single point, 127 runs: from 11 s (18 atoms, 96 k-points) to 45 s (36 atoms, 48 k-points) on 16 vCPUs (AMD EPYC), summing to 58 min.", "r²SCAN DFPT permittivity and Born charges with their ground state (18 atoms, 75 k-points, further k-points of its own for the field's response): 19 s on 16 vCPUs (AMD EPYC).", "phonopy, phonon spectrum and thermal properties from given force constants (18 atoms): 5 s on 4 vCPUs (AMD EPYC).", "phonopy, phonon density of states from given force constants (18 atoms): 3 s on 4 vCPUs (AMD EPYC).", "phonopy, phonon dispersion from given force constants (18 atoms): 2 s on 4 vCPUs (AMD EPYC).", "Together these used 16 vCPU-hours."]}}